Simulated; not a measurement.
{"formula": "KMnCl3", "space_group": "P4/mbm", "property": "electric field gradients and quadrupole couplings", "method": {"name": "r²SCAN+U (U = 1.7 eV on Mn)", "program": "dft", "known_error": "In our tests on 74 crystals, none a known magnet or with a U, 83 quadrupole couplings lay typically 10% from the measured ones, but small ones can be far off, and in four salts with nearly degenerate d orbitals Fe's Mössbauer splittings were mostly 1.6 to 3 times too large."}, "notes": ["The gradients are for atoms at rest. Vzz is the tensor's principal value of largest size. A coupling is the size of eQVzz/h, for the isotope's tabulated quadrupole moment Q (Stone, IAEA, INDC(NDS)-0833, 2021). A site's number counts its element's sites in the structure's order.", "The gradients are those of the magnetic state, whose order, uneven filling of the orbitals or slight distortion can give a site a gradient or an asymmetry that the structure's symmetry forbids. Where it makes a site's atoms differ, the largest is given. An NQR line leaves out the hyperfine field of that order, which would split it.", "The remaining notes are on the crystal's structure and ground state.", "In our tests on five chlorides and bromides, the gap in r²SCAN with a U was up to 1.5 eV too narrow.", "r²SCAN+U can choose the wrong magnetic order, or give one to a crystal that really has none."], "caution": "The crystal's structure or ground state is in some doubt; see the notes after the results.", "structure": {"cell": {"a": 6.979, "c": 5.142}, "sites": [["K", "2c", 0, 0.5, 0.5], ["Mn", "2a", 0, 0, 0], ["Cl", "2b", 0, 0, 0.5], ["Cl", "4g", 0.1939, 0.6939, 0]], "relaxed_in": "r²SCAN+U (U = 1.7 eV on Mn)", "starting_structure": "a calculated one from the Materials Cloud three-dimensional crystals database, as copied in the data set Massive Atomic Diversity"}, "values": {"sites": {"K": {"Vzz_1e21_V_per_m2": 1.53, "asymmetry": 0.44, "isotope": "39K", "quadrupole_coupling_size_MHz": 2.23, "highest_NQR_line_MHz": 1.15}, "Mn": {"Vzz_1e21_V_per_m2": 1.01, "asymmetry": 0.0, "isotope": "55Mn", "quadrupole_coupling_size_MHz": 8.02, "highest_NQR_line_MHz": 2.41}, "Cl1": {"Vzz_1e21_V_per_m2": 9.25, "asymmetry": 0.0, "Vzz_axis": "along c (towards a neighbouring Mn)", "isotope": "35Cl", "quadrupole_coupling_size_MHz": 18.3, "highest_NQR_line_MHz": 9.14}, "Cl2": {"Vzz_1e21_V_per_m2": 9.5, "asymmetry": 0.03, "Vzz_axis": "at right angles to c", "isotope": "35Cl", "quadrupole_coupling_size_MHz": 18.8, "highest_NQR_line_MHz": 9.38}}}, "ground_state": {"method": "r²SCAN+U", "program": "dft", "energy_above_hull_meV_per_atom": 10, "magnetic_order": "antiferromagnetic"}, "notes_on_the_results": {"notes": ["By Löwdin's projections, Cl1's p orbital along the axis of Vzz holds 1.82 electrons, and the two across it 1.95 each on average; Cl2's p orbital along the axis of Vzz holds 1.82 electrons, and the two across it 1.95 each on average. These counts move charge from anions to cations, so they compare only between sites with like neighbours, and to about 0.03 electron. In our tests an imbalance of under 0.2 electron followed the gradient poorly.", "The remaining notes are on the crystal's structure and ground state.", "The crystal lies 10 meV per atom above another structure of this formula, one from the Materials Project in space group Pnma."]}, "run_times": {"this_property": ["r²SCAN+U single point with electric field gradients (20 atoms, 72 k-points, spin-polarised): 23 s on 16 vCPUs (AMD EPYC).", "r²SCAN+U single point (20 atoms, 72 k-points, spin-polarised): 29 s on 16 vCPUs (AMD EPYC).", "Together these used 14 vCPU-minutes."]}}